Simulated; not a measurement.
{"formula": "Ta3Nb3Rh2", "space_group": "R32", "property": "plasma frequency and Fermi velocity", "method": {"name": "r²SCAN", "program": "The DFT code and BoltzTraP2 26.3.1", "known_error": "In our tests on 28 metals, its plasma frequencies missed the measured ones by 13% in the median and were mostly too high, most of all in the magnets Fe and FeSn, at 1.7 and 2.6 times the measured."}, "notes": ["BoltzTraP2 interpolated the bands from 170 irreducible k-points. The sums over the Fermi surface are at 300 K, without spin–orbit coupling. The plasma frequency is Drude's, unscreened. All electrons are taken to have one mean free path λ, which isn't calculated. Correlations that make electrons heavier are left out."], "values": {"plasma_frequency_eV": 3.71, "rms_fermi_velocity_1e5_m_per_s": 4.51, "resistivity_times_mean_free_path_1e-16_ohm_m2": 16.6}, "structure": {"cell": {"a": 7.274, "c": 8.911}, "sites": [["Ta", "9d", 0.7505, 0, 0], ["Nb", "9e", 0.2504, 0, 0.5], ["Rh", "6c", 0, 0, 0.2482]], "relaxed_in": "r²SCAN", "starting_structure": "a calculated one from the Open Quantum Materials Database"}, "ground_state": {"method": "r²SCAN", "program": "dft", "energy_above_hull_meV_per_atom": 1, "magnetic_order": "none"}, "notes_on_the_results": {"notes": ["On their own k-mesh, these sums have 0.44 states per eV and atom at the Fermi level."]}, "run_times": {"this_property": ["r²SCAN single point with band energies (8 atoms, 500 k-points, bands at 85 k-points): 23 s on 4 vCPUs (AMD EPYC).", "r²SCAN single point with band energies, 2 runs (8 atoms, 500 k-points): 12 s (bands at 170 k-points) and 20 s (bands at 320 k-points) on 16 vCPUs (AMD EPYC).", "BoltzTraP2, band interpolation and Boltzmann transport, 2 runs (8 atoms, 7 bands): 6 s (85 irreducible k-points) and 7 s (170 irreducible k-points) on 4 vCPUs (AMD EPYC).", "Together these used 11 vCPU-minutes."]}}